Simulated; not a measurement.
{"formula": "Rb2ScPuO6", "space_group": "Fm-3m", "property": "relaxed structure and formation energy", "method": {"name": "r²SCAN", "program": "dft", "known_error": "On compounds of Pa to Cm in our tests, with or without rVV10, it missed over 50 measured formation enthalpies by 0.07 to 0.08 eV per atom and 147 volumes by 2.2% on average."}, "notes": ["A learned potential took the relaxation's first steps, and DFT finished it. No distortion of lower symmetry was looked for, except any that an order of spins or orbitals brings, so the crystal may be unstable against one.", "The values with spin–orbit coupling rest on a further run, with no atom moved and the spins started along c. All the others leave it out. With Pa to Cm we haven't tested the coupling's effect on the formation energy against measurement, and it can differ much between functionals and between programs.", "The hull is built from a list of measured and predicted phases of these elements, in the same method. Most of those were relaxed by a learned potential and then loosely by DFT, which in a few left the potential's cell as it was.", "In our tests the cohesive energies of 22 transition metals missed by 0.4 eV per atom on average, and a compound carries its elements' errors in proportion.", "In our tests the cohesive energies of Th to Cm missed by up to 1 eV per atom.", "The density takes Pu's mass number as 244.", "The formation energy is relative to bcc Rb, hcp Sc (ferromagnetic in r²SCAN, unlike the real metal; the moments lower that metal by about 40 meV per Sc atom), distorted δ-Pu (not its usual form, antiferromagnetic in r²SCAN, unlike the real metal) and O₂ molecules.", "Our list of phases has no other structure of this formula, so none was compared.", "A partly filled 5f shell has several states in r²SCAN, and a calculation can end in one that is up to 0.1 eV per atom above the lowest, with another gap and another ranking of the magnetic orders.", "The moments on plutonium are the spins alone, without the orbital moment, which opposes the spin and is usually as large or larger. The real moments on plutonium, and their order, may be quite different, or they may vanish.", "Plutonium has no stable isotope, so this crystal is radioactive.", "Its gap is called direct or indirect in the zone of the magnetic cell, which is twice as large as the crystal's primitive cell and folds its bands. r²SCAN puts the filled 5f levels of plutonium too high and the empty ones too low, so the real gap may be much wider than r²SCAN's, as it was by 1.5 to 2 eV in our tests of three dioxides.", "With spin–orbit coupling a gap in r²SCAN is usually too narrow, so it needn't be nearer the real one than the gap without.", "r²SCAN can choose the wrong magnetic order, or give one to a crystal that really has none."], "structure": {"cell": {"a": 8.331}, "sites": [["Rb", "8c", 0.25, 0.25, 0.25], ["Sc", "4a", 0, 0, 0], ["Pu", "4b", 0.5, 0.5, 0.5], ["O", "24e", 0.2578, 0, 0]], "relaxed_in": "r²SCAN", "before_relaxation": {"source": "a calculated one from the Alexandria database", "space_group": "Fm-3m", "cell": {"a": 8.422}, "sites": [["Rb", "8c", 0.25, 0.25, 0.25], ["Sc", "4a", 0, 0, 0], ["Pu", "4b", 0.5, 0.5, 0.5], ["O", "24e", 0.2578, 0, 0]]}}, "values": {"formation_energy_eV_per_atom": -2.657, "energy_above_hull_meV_per_atom": 30, "cohesive_energy_eV_per_atom": 5.24, "band_gap_eV": 1.84, "gap_is_direct": false, "least_direct_gap_eV": 1.86, "density_g_per_cm3": 6.39, "volume_Å3_per_atom": 14.45, "magnetic_order": "antiferromagnetic", "kind_of_order_is_decided_in_this_method": true, "net_moment_μB_per_formula_unit": 0.0, "formation_energy_with_spin_orbit_eV_per_atom": -2.721, "band_gap_with_spin_orbit_eV": 1.43, "dimensions_of_bonding": 3, "is_polar": false, "nearest_neighbours_Å": {"Pu–O": 2.02, "Sc–O": 2.15, "Rb–O": 2.95}, "neighbours": {"Rb": "12 O at 2.95 Å [RbO₁₂ cuboctahedron]", "Sc": "6 O at 2.15 Å [ScO₆ octahedron]", "Pu": "6 O at 2.02 Å [PuO₆ octahedron]", "O": "1 Pu at 2.02 Å, 1 Sc at 2.15 Å and 4 Rb at 2.95 Å"}, "shortest_distances_of_other_pairs_Å": {"Rb–Sc": 3.61, "Rb–Pu": 3.61}, "lowest_mixture_of_other_formulas": [{"formula": "Rb2PuO4", "space_group": "I4/mmm", "share_of_atoms": 0.7, "formation_energy_eV_per_atom": -2.46, "structure_is_from": "the Materials Project"}, {"formula": "Sc2O3", "space_group": "Ia-3", "share_of_atoms": 0.25, "formation_energy_eV_per_atom": -3.857, "structure_is_from": "the Materials Project"}, {"formula": "O2", "space_group": "C2/m", "share_of_atoms": 0.05, "formation_energy_eV_per_atom": -0.028, "structure_is_from": "the Materials Project"}], "energy_above_that_mixture_meV_per_atom": 30}, "notes_on_the_results": {"notes": ["Through its 6 O, Sc shares corners with 6 Pu. Through its 6 O, Pu shares corners with 6 Sc. That count leaves out Rb."]}, "run_times": {"relaxation_and_ground_state": ["The learned potential PET-OMat, first guess at the structure, which DFT may not use (10 atoms): 12 s on 4 vCPUs (AMD EPYC).", "r²SCAN single point, 8 runs: from 5 s (10 atoms, 4×4×4 k-mesh, light settings) to 26 s (10 atoms, 4×4×4 k-mesh, spin-polarised) on 4 vCPUs, summing to 2.0 min.", "r²SCAN single point, 3 runs (20 atoms, spin-polarised): from 12 s (32 k-points, light settings) to 29 s (256 k-points) on 16 vCPUs (Intel Xeon), summing to 54 s.", "r²SCAN relaxation (10 atoms, 4×4×4 k-mesh, spin-polarised, 4 steps): 15 s on 4 vCPUs (AMD EPYC).", "r²SCAN single point with band energies, 3 runs (20 atoms, 256 k-points, spin-polarised): from 24 s (bands at 40 k-points) to 84 s (bands at 43 k-points) on 16 vCPUs, summing to 2.6 min.", "r²SCAN single point with band energies (20 atoms, 25 k-points, bands at 10 k-points, spin-polarised): 43 s on 4 vCPUs (Intel Xeon).", "r²SCAN+SOC single point with band energies, 2 runs (20 atoms, 25 k-points): 89 s (bands at 10 k-points) and 17 min (with a search for the band edges over many further k-points) on 16 vCPUs (Intel Xeon).", "Together these used 6.1 vCPU-hours."]}}